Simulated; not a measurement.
{"material": "amorphous SiO₂/largely crystalline HfO₂ with an oxide layer of 75% Ga and 25% Ti", "family": "dipole layers between amorphous silica and largely crystalline hafnia", "design": {"dopant": "Ga", "codopant": "Ti", "share": 25}, "added_cations_1e14_per_cm2": {"Ga": 5.44, "Ti": 1.81}, "method": "Learned potentials made this structure. NEP89 quenched the two films, and PET-MAD relaxed them, and then, with every mass set to 25 u, melted the middle of the stack at 5000 K, held it at 3200 K for 4.5 ps, cooled it to 1400 K in 9 ps and then to 100 K, and relaxed it. r²SCAN at 500 eV (PAW, Γ point, dipole correction) then relaxed it for up to 12 steps, towards 0.12 eV/Å. Atoms tagged 0 stayed where the potentials put them, and those tagged 2 moved as one body. The undoped stacks' and crystalline oxides' values were calculated beforehand in the DFT code, with the same PAW files. A threshold shift is the vacuum step of a blank, which is the same stack with a layer of HfO₂, less this stack's.", "check_against_measurements": "This method missed its check: for six elements, differences between mean shifts were 0.32 V off, where 0.25 was allowed and predicting no change gives 0.44. That supports a large change's direction, and not its size. The other quantities are unchecked. No measured shift was compared for Ga. Measured with Ti alone, in other stacks: about +0.25 V for 1 nm of its oxide (Maeng et al., Applied Physics Letters 96, 082905, 2010).", "limits": "There is no silicon channel, gate metal or fixed charge, and the layer was put at the interface by hand. The potentials have no explicit long-range electrostatics. PET-MAD's energies favour large dipoles more than r²SCAN's do, so it probably exaggerates differences between layers. The slab's free faces can set its gap. The melt's height is fixed by an assumed volume for each oxide, which the added thickness mostly repeats.", "note": "This is one small glass. Its step scatters from glass to glass by 0.6 to 1.2 V, depending on the layer, so only the mean of many is a prediction. A state's shares are as the DFT code divides it among the atoms, and another division would give other shares.", "zero_of_the_shifts": "The blank only adds HfO₂ to HfO₂, which should shift nothing, yet its vacuum step lies 0.26 ± 0.05 V from that of the stack with no layer, for an unknown cause. So the zero of these shifts is unsure by about that much, and those from the blank were mostly more negative than the measured ones.", "threshold_shift_of_all_cells_V": {"mean": 0.077, "standard_error": 0.066, "cells": 128, "mean_from_the_stack_with_no_layer": 0.342}, "r2SCAN": {"vacuum_step_hafnia_less_silica_eV": -1.467, "slab_gap_eV": 3.291, "highest_filled_state_shares": {"O": 0.95, "Si": 0.0, "Hf": 0.04, "Ga": 0.01, "Ti": 0.0}, "lowest_empty_state_shares": {"O": 0.18, "Si": 0.0, "Hf": 0.03, "Ga": 0.0, "Ti": 0.79}, "threshold_shift_V": 0.116, "largest_force_left_eV_per_angstrom": 0.072, "dopants": {"Ga": {"effective_coordination_number": 4.09, "oxygen_bond_angstrom": 1.855, "share_of_its_oxygens_on_Si": 0.18, "share_of_its_oxygens_on_Hf": 0.82}, "Ti": {"effective_coordination_number": 4.76, "oxygen_bond_angstrom": 1.909, "share_of_its_oxygens_on_Si": 0.18, "share_of_its_oxygens_on_Hf": 0.82}}, "Si_O_Si_bridges": 44, "oxygens_on_one_Si": 8, "O_O_bonds": 0}, "structure_from_the_learned_potentials": {"cell_angstrom": [10.5, 10.5, 28.0], "elements": "O O O O Si O O Si O Si O Si O O O O O Si Si O O Si Si Si O Si O O O Si O O O Si Si O O O Si O Si O O Si O Si O O Si O O O O O Si O O O O O O Si O Si Si O O O Si O O Si O O Hf O O O O O Hf O Hf Hf O O O Hf Hf O Hf Hf O O Hf Hf O O O O O O O O O Hf O O Hf Hf O O O O O O O Hf O O O Hf Hf Hf O Hf Hf O O O Hf O O O Hf O O O Hf O Hf O Hf O Ga Ga O O O O Ti O Ga O O Ga Ga O O O Ga Ti O O O", "tags": "111010101100111010101010011111110101000001110000000000011001110011110001112212122212112122222111111122121221212212112121112111222212211221112122111111111111111111111", "positions_angstrom": [[3.464, 5.808, 11.743], [7.608, 8.126, 9.555], [9.967, 2.293, 11.84], [5.884, 2.443, 5.32], [0.838, 1.539, 11.333], [0.564, 1.267, 5.235], [1.655, 6.166, 14.049], [8.22, 1.629, 8.12], [8.859, 5.965, 8.984], [4.04, 5.206, 10.348], [4.979, 0.571, 7.086], [3.121, 4.092, 7.503], [6.26, 9.419, 11.467], [0.446, 8.795, 9.819], [0.372, 8.075, 12.502], [8.508, 2.124, 5.08], [8.888, 9.274, 11.448], [9.2, 8.319, 5.697], [1.416, 7.898, 8.84], [8.0, 7.351, 5.091], [5.82, 0.868, 9.72], [5.835, 0.018, 8.338], [7.525, 8.412, 11.167], [1.862, 1.843, 8.597], [3.276, 1.653, 5.451], [4.398, 7.707, 8.902], [8.432, 2.046, 9.652], [3.235, 4.865, 8.954], [10.173, 4.006, 9.835], [10.156, 5.636, 9.879], [8.008, 3.863, 11.597], [0.916, 6.364, 9.152], [7.012, 6.582, 7.368], [9.115, 3.094, 10.661], [3.934, 6.487, 5.99], [2.915, 8.109, 9.444], [9.583, 1.3, 7.317], [5.411, 6.386, 5.296], [4.66, 1.943, 6.27], [0.157, 7.94, 5.048], [6.974, 6.236, 5.767], [0.742, 0.011, 11.824], [3.232, 1.817, 9.475], [1.338, 7.718, 13.7], [1.915, 0.639, 7.506], [9.534, 1.0, 5.713], [1.792, 3.168, 7.635], [2.84, 7.321, 5.131], [8.152, 7.243, 8.328], [7.395, 0.229, 7.932], [2.162, 9.77, 5.245], [4.149, 7.168, 7.432], [7.429, 4.682, 5.449], [3.195, 5.057, 6.215], [1.643, 8.293, 5.628], [7.085, 1.301, 12.145], [4.993, 6.482, 9.831], [9.048, 9.944, 5.446], [7.467, 2.858, 7.362], [7.373, 7.077, 12.076], [4.465, 3.679, 10.869], [5.954, 0.524, 11.306], [4.41, 3.12, 7.359], [1.981, 0.748, 5.86], [3.654, 2.259, 10.988], [0.719, 1.561, 9.701], [5.305, 9.034, 8.707], [2.2, 2.306, 11.776], [7.337, 3.072, 5.754], [9.196, 7.953, 7.3], [1.437, 8.235, 7.225], [10.492, 9.145, 11.346], [2.199, 3.854, 17.361], [0.508, 9.022, 19.074], [2.238, 0.635, 22.524], [0.485, 7.034, 22.948], [6.289, 3.618, 17.111], [2.241, 9.882, 20.94], [7.46, 0.756, 19.167], [5.739, 9.889, 20.936], [9.237, 0.636, 22.522], [5.738, 7.362, 21.137], [9.055, 9.975, 18.854], [5.738, 0.639, 22.521], [6.382, 0.755, 16.943], [9.444, 1.248, 17.668], [5.738, 2.112, 21.131], [7.598, 2.208, 17.748], [7.489, 8.476, 21.42], [7.489, 4.594, 22.893], [5.738, 5.889, 22.525], [0.49, 3.222, 21.422], [3.989, 4.593, 22.897], [0.414, 3.645, 19.241], [7.786, 2.514, 13.502], [0.53, 2.584, 17.158], [3.963, 8.706, 19.311], [7.396, 5.947, 18.771], [4.184, 0.651, 18.616], [1.034, 8.495, 15.112], [0.488, 4.592, 22.893], [9.239, 7.357, 21.127], [2.518, 8.956, 17.111], [7.491, 7.036, 22.947], [7.589, 8.742, 19.276], [7.489, 3.226, 21.419], [2.238, 7.355, 21.134], [2.084, 6.381, 17.017], [3.987, 8.474, 21.424], [9.107, 5.038, 18.893], [7.488, 9.844, 22.895], [0.487, 9.841, 22.891], [7.518, 3.457, 19.342], [2.238, 2.105, 21.132], [9.537, 9.299, 16.884], [8.611, 1.311, 14.804], [3.986, 7.034, 22.952], [4.099, 7.387, 17.503], [9.239, 2.108, 21.132], [5.632, 8.564, 17.356], [4.089, 3.443, 19.272], [2.026, 5.136, 18.896], [3.988, 3.225, 21.422], [3.869, 6.237, 13.636], [0.826, 1.16, 15.796], [2.434, 10.057, 18.845], [2.238, 5.885, 22.526], [5.738, 4.64, 20.938], [3.988, 1.785, 22.948], [3.99, 9.843, 22.897], [5.722, 4.83, 18.726], [7.487, 1.786, 22.946], [9.236, 9.885, 20.937], [1.819, 1.39, 18.286], [5.843, 9.953, 18.701], [9.239, 4.634, 20.936], [0.488, 1.783, 22.951], [0.274, 6.283, 18.794], [0.439, 7.744, 17.12], [4.016, 7.553, 15.383], [9.238, 5.888, 22.519], [9.069, 3.804, 17.172], [0.489, 8.471, 21.419], [2.24, 4.634, 20.941], [9.378, 4.859, 15.556], [3.508, 2.297, 17.959], [4.105, 2.532, 16.246], [8.474, 4.575, 13.994], [0.469, 3.938, 15.486], [3.444, 4.617, 14.805], [3.083, 9.089, 15.155], [9.702, 6.472, 16.298], [5.247, 1.266, 15.589], [4.509, 1.133, 11.8], [5.628, 5.397, 14.17], [1.913, 5.023, 15.686], [9.753, 0.319, 15.827], [3.892, 6.03, 19.06], [2.849, 8.301, 13.372], [5.0, 5.606, 16.897], [8.39, 5.587, 12.341], [5.186, 4.266, 15.546], [6.11, 2.638, 14.562], [9.918, 5.996, 11.423], [4.204, 10.416, 14.956]]}, "structure_after_r2SCAN": {"cell_angstrom": [10.5, 10.5, 28.0], "elements": "O O O O Si O O Si O Si O Si O O O O O Si Si O O Si Si Si O Si O O O Si O O O Si Si O O O Si O Si O O Si O Si O O Si O O O O O Si O O O O O O Si O Si Si O O O Si O O Si O O Hf O O O O O Hf O Hf Hf O O O Hf Hf O Hf Hf O O Hf Hf O O O O O O O O O Hf O O Hf Hf O O O O O O O Hf O O O Hf Hf Hf O Hf Hf O O O Hf O O O Hf O O O Hf O Hf O Hf O Ga Ga O O O O Ti O Ga O O Ga Ga O O O Ga Ti O O O", "tags": "111010101100111010101010011111110101000001110000000000011001110011110001112212122212112122222111111122121221212212112121112111222212211221112122111111111111111111111", "positions_angstrom": [[3.46, 5.942, 11.594], [7.618, 8.212, 9.49], [9.973, 2.476, 11.789], [5.884, 2.443, 5.32], [0.847, 1.686, 11.323], [0.564, 1.267, 5.235], [1.891, 6.513, 13.83], [8.22, 1.629, 8.12], [8.861, 6.01, 9.044], [4.066, 5.25, 10.275], [4.979, 0.571, 7.086], [3.121, 4.092, 7.503], [6.28, 9.534, 11.427], [0.506, 8.974, 9.733], [0.4, 8.215, 12.337], [8.508, 2.124, 5.08], [8.909, 9.474, 11.307], [9.2, 8.319, 5.697], [1.456, 7.986, 8.834], [8.0, 7.351, 5.091], [5.813, 0.932, 9.679], [5.835, 0.018, 8.338], [7.564, 8.574, 11.079], [1.862, 1.843, 8.597], [3.276, 1.653, 5.451], [4.42, 7.723, 8.886], [8.473, 2.09, 9.628], [3.224, 4.9, 8.921], [10.256, 4.081, 9.722], [10.22, 5.707, 9.858], [8.036, 4.028, 11.409], [0.943, 6.47, 9.142], [7.012, 6.582, 7.368], [9.157, 3.22, 10.531], [3.934, 6.487, 5.99], [2.955, 8.159, 9.445], [9.583, 1.3, 7.317], [5.411, 6.386, 5.296], [4.66, 1.943, 6.27], [0.157, 7.94, 5.048], [6.974, 6.236, 5.767], [0.726, 0.168, 11.83], [3.226, 1.835, 9.482], [1.512, 8.028, 13.446], [1.915, 0.639, 7.506], [9.534, 1.0, 5.713], [1.792, 3.168, 7.635], [2.84, 7.321, 5.131], [8.152, 7.243, 8.328], [7.395, 0.229, 7.932], [2.162, 9.77, 5.245], [4.149, 7.168, 7.432], [7.429, 4.682, 5.449], [3.195, 5.057, 6.215], [1.643, 8.293, 5.628], [7.142, 1.419, 12.056], [5.064, 6.489, 9.76], [9.048, 9.944, 5.446], [7.467, 2.858, 7.362], [7.468, 7.257, 11.994], [4.486, 3.743, 10.826], [5.981, 0.641, 11.27], [4.41, 3.12, 7.359], [1.981, 0.748, 5.86], [3.664, 2.336, 10.97], [0.708, 1.628, 9.698], [5.323, 9.043, 8.702], [2.211, 2.438, 11.756], [7.337, 3.072, 5.754], [9.196, 7.953, 7.3], [1.437, 8.235, 7.225], [10.509, 9.328, 11.238], [2.476, 4.245, 17.001], [0.828, 9.438, 18.729], [2.56, 1.105, 22.146], [0.807, 7.504, 22.57], [6.591, 4.019, 16.757], [2.563, 10.352, 20.562], [7.764, 1.179, 18.805], [6.061, 10.359, 20.559], [9.559, 1.106, 22.144], [6.06, 7.832, 20.759], [9.36, 10.394, 18.504], [6.06, 1.109, 22.143], [6.643, 1.157, 16.603], [9.766, 1.618, 17.341], [6.06, 2.582, 20.753], [7.905, 2.6, 17.38], [7.811, 8.946, 21.042], [7.811, 5.064, 22.516], [6.06, 6.358, 22.147], [0.812, 3.691, 21.044], [4.311, 5.063, 22.519], [0.726, 4.069, 18.871], [7.994, 2.715, 13.258], [0.83, 2.927, 16.775], [4.284, 9.148, 18.923], [7.742, 6.364, 18.377], [4.486, 1.085, 18.274], [1.24, 8.852, 14.83], [0.81, 5.061, 22.516], [9.561, 7.827, 20.75], [2.807, 9.366, 16.74], [7.813, 7.506, 22.569], [7.884, 9.176, 18.911], [7.811, 3.696, 21.042], [2.56, 7.824, 20.756], [2.395, 6.781, 16.681], [4.309, 8.944, 21.046], [9.459, 5.452, 18.495], [7.81, 10.314, 22.517], [0.809, 10.311, 22.513], [7.843, 3.884, 18.962], [2.56, 2.574, 20.755], [9.81, 9.624, 16.574], [8.834, 1.605, 14.615], [4.308, 7.504, 22.574], [4.424, 7.817, 17.113], [9.561, 2.578, 20.755], [5.952, 8.981, 16.958], [4.366, 3.915, 18.902], [2.386, 5.543, 18.533], [4.31, 3.695, 21.044], [4.099, 6.589, 13.355], [1.123, 1.472, 15.437], [2.746, 10.473, 18.471], [2.56, 6.355, 22.148], [6.06, 5.11, 20.561], [4.31, 2.254, 22.57], [4.312, 10.313, 22.519], [6.072, 5.276, 18.348], [7.809, 2.256, 22.568], [9.558, 10.355, 20.559], [2.126, 1.801, 17.931], [6.151, 10.372, 18.314], [9.561, 5.104, 20.558], [0.81, 2.253, 22.574], [0.636, 6.706, 18.522], [0.737, 8.102, 16.851], [4.264, 7.972, 14.999], [9.56, 6.357, 22.142], [9.382, 4.129, 16.831], [0.811, 8.941, 21.041], [2.562, 5.103, 20.563], [9.659, 5.178, 15.248], [3.801, 2.721, 17.632], [4.375, 2.932, 15.918], [8.621, 4.776, 13.819], [0.754, 4.269, 15.114], [3.722, 5.004, 14.529], [3.288, 9.489, 14.785], [10.014, 6.735, 16.112], [5.47, 1.63, 15.272], [4.537, 1.23, 11.781], [5.866, 5.736, 13.785], [2.173, 5.379, 15.386], [10.059, 0.61, 15.509], [4.239, 6.479, 18.683], [2.972, 8.661, 13.016], [5.336, 6.034, 16.515], [8.419, 5.746, 12.214], [5.473, 4.631, 15.212], [6.32, 2.986, 14.256], [10.026, 6.027, 11.408], [4.439, 10.787, 14.628]]}, "run_times": ["melt and quench of 2 cells with the learned potential PET-MAD, 64 runs (165 atoms): 2,139 to 5,651 s each on 4 vCPUs (AMD EPYC, Intel Xeon).", "r²SCAN relaxation, 128 runs (165 atoms): 107 to 778 s each on 16 vCPUs (AMD EPYC, Intel Xeon).", "HSE06 single point, 4 runs (165 atoms): 545 to 797 s each on 16 vCPUs (AMD EPYC)."]}